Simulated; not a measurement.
{"formula": "C2H5N4O3PZn", "space_group": "C2/c", "property": "effective masses", "method": {"name": "r²SCAN+rVV10 without spin–orbit coupling or phonons, as the bare bands' conductivity masses, averaged over each edge's carriers at 300 K", "program": "The DFT code and BoltzTraP2 26.3.1"}, "notes": ["A carrier's mass is the harmonic mean over directions.", "The distance to the next band is the least at one k-point, among the states within 0.1 eV of the edge.", "Values are capped at 50 mₑ. A heavier mass is only rough, and the interpolation's noise can make it far too light.", "Coordinates of k are in the reciprocal axes of the conventional cell.", "The remaining notes are on the crystal's structure and ground state.", "The gap in r²SCAN+rVV10 is typically 20 to 30% too narrow, by our tests."], "caution": "Some of these results are doubtful; see the notes after them.", "values": {"electron_mass_mₑ": 5.9, "electron_masses_by_direction_mₑ": {"at 20° from the normal to the bc plane": 3.2, "along b": 5.9, "at 20° from c": 36}, "electron_density_of_states_mass_mₑ": 7.4, "effective_density_of_conduction_states_at_300_K_per_cm3": 5.1e+20, "conduction_bottom_at": "zone-boundary point k = (0.5, 0.5, −0.5)", "distance_to_the_next_conduction_band_eV": 0.0, "hole_mass_mₑ": 4.9, "hole_masses_by_direction_mₑ": {"at 17° from the normal to the bc plane": 3.1, "along b": 3.6, "at 17° from c": "over 50"}, "hole_density_of_states_mass_mₑ": 5.9, "effective_density_of_valence_states_at_300_K_per_cm3": 3.6e+20, "valence_top_at": "Γ", "distance_to_the_next_valence_band_eV": 0.0}, "structure": {"cell": {"a": 13.958, "b": 10.515, "c": 10.262, "beta": 116.22}, "sites": [["Zn", "8f", 0.0861, 0.141, 0.4573], ["C", "8f", 0.1177, 0.3685, 0.9317], ["C", "8f", 0.123, 0.419, 0.3947], ["P", "8f", 0.1472, 0.0295, 0.2255], ["O", "8f", 0.0696, 0.1245, 0.1158], ["O", "8f", 0.1455, 0.1021, 0.6612], ["O", "8f", 0.1338, 0.0153, 0.3641], ["N", "8f", 0.1045, 0.3828, 0.0523], ["N", "8f", 0.1203, 0.3116, 0.4229], ["N", "8f", 0.1205, 0.2524, 0.8846], ["N", "8f", 0.1266, 0.4672, 0.8539], ["H", "8f", 0.1021, 0.3039, 0.108], ["H", "8f", 0.1096, 0.469, 0.0977], ["H", "8f", 0.1126, 0.175, 0.9377], ["H", "8f", 0.129, 0.2359, 0.793], ["H", "8f", 0.248, 0.0831, 0.2632]], "relaxed_in": "r²SCAN+rVV10", "starting_structure": "a measured one from the Crystallography Open Database"}, "ground_state": {"method": "r²SCAN+rVV10", "program": "dft", "energy_above_hull_meV_per_atom": 122, "magnetic_order": "none"}, "notes_on_the_results": {"notes": ["Holes, whose edge lies at Γ: 3.12 mₑ at 17° from the normal to the bc plane, 3.61 along b and 69 at 17° from c, with a harmonic mean of 4.90. Their density-of-states mass, with all bands and valleys, is 5.91 mₑ. At the edge's own wavevector, the next band lies 0.22 eV lower. Among the states within 0.1 eV of the edge, that vertical distance falls to zero.", "The remaining notes are on the crystal's structure and ground state.", "Its volume ends 6% smaller than in the measured structure from which it began. The calculation leaves out thermal and zero-point expansion."], "on_the_method": {"known_error": "We have no test on bands as narrow as its electrons' and holes', whose masses depend strongly on the functional, and whose real carriers often hop as small polarons."}}, "run_times": {"this_property": ["r²SCAN+rVV10 single point with band energies, 5 runs (64 atoms, 18 k-points): from 16 s (bands at 28 k-points) to 2.8 min (bands at 320 k-points) on 16 vCPUs, summing to 6.7 min.", "BoltzTraP2, band interpolation and Boltzmann transport (64 atoms, 8 bands, 452 irreducible k-points): 4 s on 4 vCPUs (AMD EPYC).", "Together these used 1.8 vCPU-hours."]}}